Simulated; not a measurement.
{"formula": "K3CrF6", "space_group": "Fm-3m", "property": "magnetic ordering temperature, exchange couplings and magnons", "method": {"name": "r²SCAN+U (U = 1 eV on Cr) fit to collinear orders' energies, with a classical Monte Carlo", "program": "The DFT code and UppASD 6.0.2", "known_error": "On oxides and fluorides with a U it was mostly too low, and came within a quarter of the measured ordering temperature for 7 of 9 in our first test but only 1 of 11 in a second, where it gave 0.1 to 2 times the measured one, and it was far too high for a ferromagnetic iodide."}, "notes": ["These values belong to the calculated collinear order, which may well not be the real one, and another order would have others.", "The couplings are from the energies of collinear orders, with the relaxed crystal held. 10 runs were made, in cells of up to 40 atoms. The k-meshes have 16 to 36 points.", "The model leaves out anisotropy, which can hold a collinear order against a small gain.", "The Curie–Weiss temperature is much rougher than an ordering temperature, and can have the wrong sign where couplings compete.", "A coupling's neighbours are the number of such pairs that an atom of its first site has, on average.", "With the same couplings, quantum spins S would have mean-field and Curie–Weiss temperatures (S + 1)/S times as large as these classical ones.", "With a U the couplings and magnons may still be too strong. Classical spins order too low, which can hide that in the temperature.", "The remaining notes are on the crystal's structure and ground state.", "In our tests on five chlorides and bromides, the gap in r²SCAN with a U was up to 1.5 eV too narrow. We have tested no fluoride, whose gap may be several eV too narrow.", "r²SCAN+U can choose the wrong magnetic order, or give one to a crystal that really has none."], "caution": "Some of these results are doubtful; see the notes after them.", "values": {"curie_temperature_K": null, "mean_field_temperature_K": null, "curie_weiss_temperature_K": -1.1, "model_keeps_the_order": false, "magnon_bandwidth_meV": null, "mean_spins_with_what_they_induce_μB": {"Cr": 3.0}, "chief_couplings": [{"pair": "Cr–Cr", "distance_Å": 6.17, "neighbours": 12, "J_meV": -0.02}, {"pair": "Cr–Cr", "distance_Å": 8.73, "neighbours": 6, "J_meV": 0.0}]}, "structure": {"cell": {"a": 8.725}, "sites": [["K", "4a", 0, 0, 0], ["K", "8c", 0.25, 0.25, 0.25], ["Cr", "4b", 0.5, 0.5, 0.5], ["F", "24e", 0.2815, 0, 0]], "relaxed_in": "r²SCAN+U (U = 1 eV on Cr)", "starting_structure": "a calculated one from the Materials Cloud three-dimensional crystals database, as copied in the data set Massive Atomic Diversity"}, "ground_state": {"method": "r²SCAN+U", "program": "dft", "energy_above_hull_meV_per_atom": 28, "magnetic_order": "ferromagnetic", "kind_of_order_is_decided_in_this_method": false}, "notes_on_the_results": {"notes": ["They are fitted to E = −Σ J e·e over pairs of unit vectors, so a positive J favours parallel spins. There are 2 couplings, out to 8.7 Å, which take in those of longer bonds. The fit misses the energies by 0.00 meV per spin, where those energies span 0.18 meV per spin. One of the orders lies 0.18 meV per spin below the calculated order.", "All of one atom's couplings add up to: Cr −0.29 meV.", "Cooled in UppASD, the model ends in another collinear order, 0.18 meV per spin below this order. In that state the Cr–Cr pairs at 6.17 Å that are parallel in this order have a mean cosine of −0.33, and the Cr–Cr pairs at 8.73 Å that are parallel in this order have a mean cosine of +0.33.", "In a classical Monte Carlo (UppASD) the cooled state orders at 0.12 K, against 0.32 K in mean field. Since that state isn't the collinear order that was calculated, neither of its temperatures is given as a value.", "The remaining notes are on the crystal's structure and ground state.", "The crystal lies 28 meV per atom above another structure of this formula, one built by analogy with a form of Na₃CrF₆, in space group P2_1/c.", "The magnetic order is undecided, since the lowest states are too close to rank with confidence."]}, "run_times": {"this_property": ["r²SCAN+U single point, 6 runs (spin-polarised): from 12 s (20 atoms, 32 k-points) to 30 s (40 atoms, 16 k-points) on 4 vCPUs (AMD EPYC), summing to 1.9 min.", "r²SCAN+U single point, 4 runs (40 atoms, spin-polarised): from 11 s (18 k-points) to 17 s (16 k-points) on 16 vCPUs (AMD EPYC), summing to 55 s.", "UppASD, classical Heisenberg Monte Carlo temperature scan with the model's ground state (1 spin and 9 couplings per cell, supercells of some thousands of spins): 30 s on 16 vCPUs (AMD EPYC).", "Together these used 30 vCPU-minutes."]}}